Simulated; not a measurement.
{"formula": "CoPt5", "space_group": "C2/m", "property": "magnetocrystalline anisotropy and orbital moments", "method": {"name": "r²SCAN with spin–orbit coupling, in the projected form, by second variation, summed by tetrahedra", "program": "dft", "known_error": "On 20 ferromagnetic metals in our tests, given their measured structures and orders, it had the measured easy direction for 16 and the anisotropy constant within a factor of two for 10, but another order can reverse its sign. r²SCAN has no unique form for spins that can tilt. On 60 random magnets with small cells, in the DFT code but with smearing, older PAW data and coarser k-meshes, the spin–orbit part in its multicollinear form, which we trust less, differed from the projected form's by a median of 21%, and had the other sign for 6. In the projected form, second variation came within 10% of self-consistent runs for 56 of the 58 of those that had both."}, "notes": ["The anisotropy field is 2K/M, the magnetic hardness is √(K/μ₀M²), and the bound on the energy product is for a coercivity as large as that field.", "With so heavy an element, second variation can be a third off a self-consistent result.", "The anisotropy is for 0 K, and includes the dipolar energy. We haven't tested the orbital moments against measurements.", "An element's sites are numbered as they come in the structure.", "The remaining notes are on the crystal's structure and ground state.", "r²SCAN puts the magnetic metals Cr, Fe and Co too low in energy beside many of their compounds, so one that has been made can seem unstable, most of all where that element is among its competing phases.", "r²SCAN can give a metal moments that are too large, or that the real one lacks, and can choose the wrong order."], "values": {"anisotropy_constant_MJ_per_m3": 1.13, "anisotropy_energy_meV_per_magnetic_atom": 0.63, "easy_axis": "b", "hard_axis": "[1 0 0.39]", "direction_is_clear_of_the_k_point_error": true, "anisotropy_field_T": 5.6, "magnetic_hardness_parameter": 2.36, "bound_on_the_energy_product_kJ_per_m3": 51, "spin_magnetisation_T": 0.5, "orbital_moments_μB": {"spins along b": {"Co": 0.035, "Pt1": 0.08, "Pt2": 0.064, "Pt3": 0.077}, "spins along [0.03 0 1]": {"Co": 0.054, "Pt1": 0.058, "Pt2": 0.065, "Pt3": 0.069}}}, "structure": {"cell": {"a": 12.019, "b": 2.758, "c": 5.509, "beta": 103.44}, "sites": [["Co", "2a", 0, 0, 0], ["Pt", "2c", 0, 0, 0.5], ["Pt", "4i", 0.3357, 0, 0.1648], ["Pt", "4i", 0.3397, 0, 0.6752]], "relaxed_in": "r²SCAN", "starting_structure": "a calculated one from the Alexandria database"}, "ground_state": {"method": "r²SCAN", "program": "dft", "energy_above_hull_meV_per_atom": 12, "magnetic_order": "ferromagnetic"}, "notes_on_the_results": {"notes": ["Spin–orbit coupling is added to the collinear state by second variation. In r²SCAN the spin moments within atomic spheres are Co 2.32, Pt1 0.36, Pt2 0.32, Pt3 0.34 μB. The magnetic atoms are taken to be those of Co.", "The easiest direction is b. Spins along [0.03 0 1] cost 0.63 meV per magnetic atom more, and along [1 0 0.39], the hardest, 1.09. The barrier between the first two is K = 1.13 MJ/m³, to within about 0.31 from the k-points and how they are summed.", "In meV per magnetic atom, the energy along [0.03 0 1] less that along b is made of +0.56 from spin–orbit coupling in second variation with smearing, +0.04 from removing the smearing and +0.03 from the dipolar fields between the atoms (without a sample's shape). Half the change in each element's spin–orbit energy is Co +0.11, Pt +0.06. That splits what two elements cause together equally between them, and would add up to the first part if second order were exact. Here the shares add up to +0.17, which is far from it, so they are at best a rough guide to which element causes the anisotropy.", "Orbital moments are means over a site's atoms, projected on orthogonalised (Löwdin) atomic orbitals, in second variation, and positive where parallel to the atom's spin.", "The dipolar part is summed over the spin density of the run without spin–orbit coupling. It leaves out each atom's field on itself, taking an atom to be all the points that lie nearest to it. With touching spheres as the atoms, it would be +0.02 meV per magnetic atom, in place of +0.03.", "In its projected form, r²SCAN sees the spin density only along the direction that is being tested, so a tilt of the spins away from that direction has no exchange field.", "By the DFT code's own check, second variation's spin–orbit part may be off even in sign, through terms of higher order in the coupling or too coarse a k-mesh.", "The finest k-mesh has 12,150 points. The directions' energies are summed on it by tetrahedra, which have no smearing but converge more slowly with the k-mesh. The density, the spin and orbital moments and the elements' shares have a Gaussian smearing of 0.1 eV. The PAW data and the cutoff, of 627 eV, are the defaults of the DFT code."]}, "run_times": {"this_property": ["r²SCAN single point (6 atoms, 450 k-points, spin-polarised): 2.1 min on 4 vCPUs (Intel Xeon).", "NumPy and SciPy, dipolar sum over the spin density: 9 s on 4 vCPUs (Intel Xeon).", "r²SCAN single point with force-theorem magnetic anisotropy, continued from the converged state, 2 runs (6 atoms, 450 k-points, spin-polarised): 16 min (3,600-point k-mesh for the non-self-consistent bands) and 34 min (12,150-point k-mesh for the non-self-consistent bands) on 4 vCPUs (Intel Xeon).", "Together these used 3.5 vCPU-hours."]}}